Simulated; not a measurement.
{"formula": "RbMn5Se8", "space_group": "C2/m", "property": "electric field gradients and quadrupole couplings", "method": {"name": "r²SCAN", "program": "dft", "known_error": "In our tests on 74 crystals, none a known magnet or with a U, 83 quadrupole couplings lay typically 10% from the measured ones, but small ones can be far off, and in four salts with nearly degenerate d orbitals Fe's Mössbauer splittings were mostly 1.6 to 3 times too large."}, "notes": ["The gradients are for atoms at rest. Vzz is the tensor's principal value of largest size. A coupling is the size of eQVzz/h, for the isotope's tabulated quadrupole moment Q (Stone, IAEA, INDC(NDS)-0833, 2021). A site's number counts its element's sites in the structure's order.", "The gradients are those of the magnetic state, whose order, uneven filling of the orbitals or slight distortion can give a site a gradient or an asymmetry that the structure's symmetry forbids. Where it makes a site's atoms differ, the largest is given. An NQR line leaves out the hyperfine field of that order, which would split it.", "The remaining notes are on the crystal's structure and ground state.", "Without a U, r²SCAN can turn an insulating sulfide or selenide with moments into a metal, as r²SCAN did GaV₄S₈ in our tests, though most such metals had no gap in HSE06 either.", "r²SCAN can give a metal moments that are too large, or that the real one lacks, and can choose the wrong order.", "r²SCAN's large moments on Mn made several metals' volumes over 5% too large in our tests."], "caution": "Some of these results are doubtful; see the notes after them.", "structure": {"cell": {"a": 19.073, "b": 3.757, "c": 9.151, "beta": 104.38}, "sites": [["Rb", "2a", 0, 0, 0], ["Mn", "2d", 0, 0.5, 0.5], ["Mn", "4i", 0.158, 0, 0.4772], ["Mn", "4i", 0.2051, 0, 0.8406], ["Se", "4i", 0.073, 0, 0.6571], ["Se", "4i", 0.2622, 0, 0.3433], ["Se", "4i", 0.3332, 0, 0.0085], ["Se", "4i", 0.4161, 0, 0.6738]], "relaxed_in": "r²SCAN", "starting_structure": "a calculated one, made by putting other elements into a structure from the Materials Project or the Crystallography Open Database and relaxing it with the learned potential PET-OMat"}, "values": {"sites": {"Rb": {"Vzz_1e21_V_per_m2": 4.61, "asymmetry": 0.49, "isotope": "87Rb", "quadrupole_coupling_size_MHz": 14.9, "highest_NQR_line_MHz": 7.73}, "Mn1": {"Vzz_1e21_V_per_m2": -1.41, "asymmetry": 0.14, "Vzz_axis": "towards a neighbouring Se", "isotope": "55Mn", "quadrupole_coupling_size_MHz": 11.3, "highest_NQR_line_MHz": 3.36}, "Mn2": {"Vzz_1e21_V_per_m2": 0.49, "asymmetry": 0.97, "Vzz_axis": "at 49° to its shortest bond (to Se)", "isotope": "55Mn", "quadrupole_coupling_size_MHz": 3.88, "highest_NQR_line_MHz": 1.03}, "Mn3": {"Vzz_1e21_V_per_m2": 0.71, "asymmetry": 0.23, "Vzz_axis": "along c", "isotope": "55Mn", "quadrupole_coupling_size_MHz": 5.67, "highest_NQR_line_MHz": 1.68}, "Se1": {"Vzz_1e21_V_per_m2": 8.92, "asymmetry": 0.82}, "Se2": {"Vzz_1e21_V_per_m2": -9.37, "asymmetry": 0.1}, "Se3": {"Vzz_1e21_V_per_m2": -6.74, "asymmetry": 0.01}, "Se4": {"Vzz_1e21_V_per_m2": -8.43, "asymmetry": 0.58}}}, "ground_state": {"method": "r²SCAN", "program": "dft", "energy_above_hull_meV_per_atom": 16, "magnetic_order": "ferromagnetic"}, "notes_on_the_results": {"notes": ["At Mn2, a coarser mesh of k-points changes the gradient by 5%.", "At Mn3, a coarser mesh of k-points changes the gradient by 9%.", "By Löwdin's projections, Mn1's d orbitals hold 5.37 electrons, and dxy + dx²−y² − (dxz + dyz)/2 − dz² is −0.01, with z along the axis of Vzz; Mn2's d orbitals hold 5.35 electrons, and dxy + dx²−y² − (dxz + dyz)/2 − dz² is 0.00, with z along the axis of Vzz; Mn3's d orbitals hold 5.35 electrons, and dxy + dx²−y² − (dxz + dyz)/2 − dz² is 0.00, with z along the axis of Vzz. These counts move charge from anions to cations, so they compare only between sites with like neighbours, and to about 0.03 electron. A positive imbalance makes Vzz more positive, but uneven p orbitals, which aren't counted, often outweigh it.", "At Rb, Se1, Se2, Se3 and Se4, a coarser mesh of k-points may change the gradient by up to a quarter, or by 0.04 × 10²¹ V/m² where it is small.", "Where the asymmetry is near 1, Vzz's sign and axis say little."]}, "run_times": {"this_property": ["r²SCAN single point with electric field gradients, 2 runs (14 atoms, spin-polarised): 2.0 min (360 k-points) and 3.5 min (648 k-points) on 16 vCPUs (Intel Xeon).", "r²SCAN single point (14 atoms, 360 k-points, spin-polarised): 2.7 min on 16 vCPUs (Intel Xeon).", "Together these used 2.2 vCPU-hours."]}}